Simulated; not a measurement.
{"material": "amorphous La₂O₃", "defect": "Ag in place of La", "method": "These results are calculated by density functional theory, in the hybrid HSE06 unless a key names another functional. The film is modelled by 6 periodic cells, with no surface, which were chosen from 9 for a low energy and a wide gap. First the learned potential PET-MAD-S 1.6 quenched them from the melt at about 400 K/ps, with springs to keep hot anions from pairing. r²SCAN then aged each by keeping whichever of over 100 local disturbances lowered it, and r²SCAN+rVV10 relaxed it to zero stress. Plain r²SCAN then relaxed its atoms once more. Each site is a random La atom of a cell. The film only relaxes about the defect, and isn't melted or annealed with it, so an impurity that was there during growth may be bonded otherwise. Our plane-wave PAW DFT code relaxed each charge at fixed volume and spin, first in r²SCAN (500 eV) from distorted starts and from the neighbouring charges' structures, and then in HSE06 (450 eV) from the best of those, at Γ. Spin–orbit coupling and zero-point motion are left out. Charged cells have Kumagai and Oba's correction, and vertical levels that of Gake et al., both in our own code, with the film's dielectric constants from perturbation theory in r²SCAN, at Γ in one to three of its cells.", "known_error": "In our tests, mostly on vacancies, H and main-group guests in oxides and nitrides, a site's thermodynamic level in HSE06 moved by 0.05 eV in VASP at the same structures (root mean square), by 0.2 in a cell four times as large, and by 0.2 with 60% more starts, which moved a mean of six sites by 0.1. Most hardly moved, and a few by 1 eV or more. Those starts moved HSE06's vertical levels by 0.4 eV, and formation energies in both HSE06 and r²SCAN by 0.2, apart from two sites in Si₃N₄. Where we compared them, HSE06's gaps of such cells lay from about 1.5 eV under measured ones (SiO₂ and AlN) to about 1 over (Nb₂O₅), so whether a level near an edge is in a real film's gap isn't settled.", "check_against_measurements": "In HSE06, eleven vertical levels in amorphous oxides were 0.9 eV from measured absorption, photoemission and detrapping energies (root mean square), which misses our bar of 0.6, though an absorption also has the attraction that these leave out. The error in a change was 1.2 eV, against 2.1 for predicting none. HSE06's thermodynamic levels in two silicate glasses failed against redox potentials in melts: under 80% of pairs were in order, and changes were worse than predicting none. A melt compensates each charge and these cells don't, and the errors follow the defect's charge, by about 1 eV for each unit.", "definitions": "A level is the Fermi level at which two relaxed charges are equal in energy, whatever barrier lies between them. A vertical level keeps the atoms of its first charge, and has no attraction between electron and hole. Each method's edges are its own highest filled and lowest empty levels of the same cell with nothing added. They can be tail states, and they and the film's own traps can lie on the miscoordinated atoms that a fast quench leaves. U is the level at which a charge gains an electron less that at which it loses one. It is given only at sites where every carrier is on or beside the defect, and the spin on the Ag changes in both steps with no bond between anions made or broken, so its mean needn't be the difference of the mean levels. A carrier counts as spread if under about half of it lies in a sphere of 15 atoms' volume. So small a cell can't hold a shallow, hydrogen-like state. A state with no unpaired electron is spin-restricted. Each method has its own state of each charge, which is the lowest that it found, except that one with a spread carrier has to be 0.7 eV lower to count, and one with a carrier trapped elsewhere 0.5 eV. Charges that weren't tried can be lower, as the film itself can trap further carriers. A bond is any contact within 0.45 Å of the covalent radii's sum that no third atom bridges at over 80°. Formation energies have the Fermi level at the method's own valence edge, and exchange atoms with fcc Ag and double hcp La. They leave out what the glass itself gained, where undoing the defect shows a gain. If the Ag held all the change, its formal valence would be the charge plus 3. An atom's spin or share is that in its Voronoi cell.", "charges_tried": ["+1", "0", "−1", "−2"], "site": "1 of 6", "place_angstrom": [1.89, 1.33, 4.78], "bonds_of_the_La_that_was_there_in_r2scan": "O at 2.39, O at 2.43, O at 2.43, O at 2.45, O at 2.47, O at 2.49 Å", "the_host_cells_atoms_by_number_of_bonds_in_r2scan": {"La": {"5": 2, "6": 22, "7": 17, "8": 1}, "O": {"3": 2, "4": 44, "5": 15, "6": 2}}, "structure_before_relaxing_made_from_the_r2scan_host": {"lattice_angstrom": [[12.027, 0.23, 0.23], [0.225, 12.414, -0.317], [0.245, -0.328, 12.133]], "positions_angstrom": {"La1": [8.21, 11.82, 6.51], "La2": [6.06, 0.1, 10.28], "La3": [2.31, 11.12, 9.7], "La4": [4.23, 10.18, 3.52], "La5": [5.82, 3.58, 11.82], "La6": [10.24, 11.91, 10.28], "La7": [8.06, 4.83, 2.61], "La8": [2.68, 5.59, 10.48], "La9": [1.64, 2.22, 10.28], "La10": [10.46, 7.85, 5.32], "La11": [8.44, 8.94, 8.68], "La12": [3.69, 0.41, 1.14], "La13": [8.68, 6.9, 11.78], "La14": [6.08, 7.59, 5.55], "La15": [4.69, 2.47, 7.89], "La16": [1.86, 6.72, 3.96], "La17": [10.92, 2.04, 8.06], "La18": [7.89, 3.05, 5.91], "La19": [10.48, 9.98, 0.78], "La20": [12.02, 8.44, 9.94], "La21": [5.65, 0.74, 4.33], "La22": [10.21, 0.74, 4.25], "La23": [6.44, 10.21, 0.36], "La24": [6.69, 5.4, 8.74], "La25": [4.8, 11.11, 6.89], "La26": [12.77, 10.44, 3.64], "La27": [10.15, 3.08, 11.61], "La28": [5.02, 7.0, 1.94], "La29": [11.16, 4.2, 4.68], "La30": [8.05, 9.98, 3.64], "La31": [2.45, 8.18, 7.1], "La32": [12.13, 0.87, 1.32], "La33": [2.09, 3.74, 1.67], "La34": [11.43, 6.48, 1.63], "La35": [10.75, 5.68, 8.29], "La36": [7.64, 1.15, 1.41], "La37": [1.79, 4.49, 6.97], "La38": [4.96, 8.41, 9.93], "La39": [-0.36, 10.62, 6.63], "La40": [4.68, 4.27, 4.52], "La41": [2.13, 8.89, 0.52], "O42": [6.67, 15.31, 3.55], "O43": [10.18, 0.83, 12.66], "O44": [6.18, 3.08, 9.66], "O45": [8.02, 11.68, 11.45], "O46": [12.71, 5.19, 3.24], "O47": [3.74, 9.72, 8.36], "O48": [10.08, 10.51, 5.04], "O49": [8.19, 8.41, 5.53], "O50": [3.61, -0.27, 5.23], "O51": [4.93, 5.98, 10.16], "O52": [11.24, 11.61, 2.31], "O53": [4.13, 9.05, 5.65], "O54": [0.99, 9.72, 8.24], "O55": [7.79, 3.27, 0.75], "O56": [0.81, 8.76, 5.38], "O57": [8.37, 9.17, 1.33], "O58": [9.26, 3.05, 3.93], "O59": [9.66, 4.15, 6.99], "O60": [2.84, 3.67, 8.86], "O61": [6.36, 1.2, 6.61], "O62": [0.34, 0.31, 9.21], "O63": [3.15, 6.08, 5.79], "O64": [12.26, -0.14, 5.5], "O65": [0.18, 1.83, 3.12], "O66": [6.65, 5.93, 0.74], "O67": [6.82, 10.91, 8.23], "O68": [5.76, 1.3, 12.34], "O69": [12.46, 2.97, 6.36], "O70": [11.65, 3.73, 9.54], "O71": [9.92, 6.11, 3.69], "O72": [10.47, 8.05, 7.76], "O73": [12.19, 3.25, 0.33], "O74": [6.25, 5.93, 3.83], "O75": [5.4, -0.7, 2.39], "O76": [9.75, 11.13, 8.1], "O77": [3.37, 2.08, 2.91], "O78": [2.57, 8.07, 10.4], "O79": [2.37, 11.26, 1.96], "O80": [3.37, 2.91, 5.96], "O81": [1.17, 6.3, 8.57], "O82": [11.95, 6.03, 6.03], "O83": [6.0, 8.74, 3.21], "O84": [3.52, 5.35, 2.78], "O85": [7.18, 8.46, 10.69], "O86": [1.92, 6.2, 12.65], "O87": [3.96, 0.41, 8.9], "O88": [8.23, 12.45, 3.33], "O89": [9.57, 5.42, 0.74], "O90": [2.79, 8.46, 2.81], "O91": [9.47, 1.61, 9.86], "O92": [2.41, 12.83, 11.41], "O93": [6.44, 10.93, 5.06], "O94": [6.06, 4.38, 6.74], "O95": [6.32, 7.57, 7.95], "O96": [8.83, 6.16, 9.56], "O97": [11.71, 8.67, 2.54], "O98": [3.4, 3.55, 11.76], "O99": [4.47, 8.76, 0.38], "O100": [9.95, 9.49, 10.46], "O101": [0.57, 10.22, 11.31], "O102": [11.13, 7.52, 11.95], "O103": [4.73, -1.43, 11.38], "O104": [9.4, 1.2, 6.42], "Ag105": [1.89, 1.33, 4.78]}}, "gap_in_hse06_ev": 4.92, "gap_in_r2scan_ev": 3.86, "levels": [{"charges": "+1/0", "above_valence_edge_in_hse06_ev": 1.35, "below_conduction_edge_in_hse06_ev": 3.57, "above_valence_edge_in_r2scan_ev": 0.19, "notes_on_hse06": ["Here a carrier lies mainly on the film's atoms beyond the defect's first neighbours at charge +1, in a trap that the film has anyway or that the defect made."]}, {"charges": "0/−1", "above_valence_edge_in_hse06_ev": 1.67, "below_conduction_edge_in_hse06_ev": 3.25, "above_valence_edge_in_r2scan_ev": 1.12}, {"charges": "−1/−2", "above_valence_edge_in_hse06_ev": 1.91, "below_conduction_edge_in_hse06_ev": 3.02, "above_valence_edge_in_r2scan_ev": 1.38}], "vertical_levels": [{"from_charge": "0", "to_charge": "−1", "above_valence_edge_in_hse06_ev": 3.05, "below_conduction_edge_in_hse06_ev": 1.87}, {"from_charge": "−1", "to_charge": "0", "above_valence_edge_in_hse06_ev": 0.48, "below_conduction_edge_in_hse06_ev": 4.44}, {"from_charge": "−1", "to_charge": "−2", "above_valence_edge_in_hse06_ev": 3.37, "below_conduction_edge_in_hse06_ev": 1.55}, {"from_charge": "−2", "to_charge": "−1", "above_valence_edge_in_hse06_ev": 0.54, "below_conduction_edge_in_hse06_ev": 4.38}], "u_by_charge_in_hse06_ev": {"−1": 0.24}, "states_in_hse06": [{"charge": "+1", "unpaired_electrons": 1, "carriers": "some trapped elsewhere in the film", "lowest_of_the_charges_tried_at_fermi_levels": "below 1.35 eV", "formation_energy_in_r2scan_ev": 9.47, "correction_included_in_hse06_ev": -0.03, "bonds_of_the_added_Ag": "O at 2.19, O at 2.19, O at 2.19, O at 2.22 Å", "new_bonds_between_anions": ["O65–O77 at 1.47 Å"], "atoms_with_most_spin": [{"atom": "Ag105", "spin": 0.45}, {"atom": "O69", "spin": 0.14, "from_the_added_atom_angstrom": 2.2, "bonds": "Ag at 2.19, La at 2.36, La at 2.44, La at 2.51 Å"}, {"atom": "O80", "spin": 0.13, "from_the_added_atom_angstrom": 2.2, "bonds": "Ag at 2.22, La at 2.39, La at 2.39, La at 2.53 Å"}, {"atom": "O64", "spin": 0.13, "from_the_added_atom_angstrom": 2.2, "bonds": "Ag at 2.19, La at 2.37, La at 2.42, La at 2.52 Å"}], "trapped_pairs": [{"what": "two holes, in a new bond", "mainly_on": [{"atom": "O65", "from_the_added_atom_angstrom": 3.2, "bonds": "O at 1.47, La at 2.46, La at 2.51, La at 2.59 Å"}, {"atom": "O77", "from_the_added_atom_angstrom": 3.3, "bonds": "O at 1.47, La at 2.46, La at 2.48, La at 3.05 Å"}]}], "other_minima": [{"uncorrected_energy_over_this_in_hse06_ev": 0.71, "unpaired_electrons": 1}, {"uncorrected_energy_over_this_in_hse06_ev": 0.91, "unpaired_electrons": 1, "carriers": "on or beside the defect"}, {"uncorrected_energy_over_this_in_hse06_ev": 1.24, "unpaired_electrons": 3}, {"uncorrected_energy_over_this_in_hse06_ev": 1.93, "unpaired_electrons": 3}], "unpaired_electrons_tried_in_either_method": [1, 3], "starts": {"HSE06": 6, "r²SCAN": 21}, "largest_force_ev_per_angstrom": 0.005, "relaxed_positions_of_atoms_that_moved_over_0.15_angstrom": {"La3": [2.21, 11.07, 9.6], "La10": [10.5, 7.99, 5.5], "La12": [3.63, 0.28, 1.05], "La14": [6.19, 7.71, 5.59], "La21": [5.48, 0.78, 4.37], "La26": [12.87, 10.63, 3.65], "La29": [11.09, 4.41, 4.8], "La32": [12.18, 0.82, 1.09], "La33": [2.1, 3.94, 1.52], "La39": [-0.27, 10.85, 6.67], "La40": [4.7, 4.37, 4.64], "La41": [2.22, 8.77, 0.62], "O48": [10.16, 10.73, 4.98], "O49": [8.24, 8.7, 5.64], "O51": [4.86, 6.06, 10.03], "O52": [11.37, 11.76, 2.31], "O57": [8.46, 9.3, 1.38], "O62": [0.34, 0.16, 8.85], "O64": [12.28, 0.07, 5.46], "O65": [1.98, 1.64, 2.37], "O71": [9.97, 6.32, 3.81], "O72": [10.36, 7.92, 7.88], "O77": [3.34, 2.11, 2.66], "O79": [2.47, 10.93, 1.77], "O86": [1.89, 6.01, 12.65], "O90": [3.01, 8.3, 2.84], "O92": [2.42, 12.75, 11.2], "O96": [8.83, 5.85, 9.76], "O97": [12.01, 8.84, 2.35], "O98": [3.38, 3.55, 11.61], "O101": [0.31, 10.65, 11.21], "Ag105": [1.91, 1.24, 5.53]}}, {"charge": "0", "unpaired_electrons": 0, "carriers": "on or beside the defect", "lowest_of_the_charges_tried_at_fermi_levels": "above 1.35 eV and below 1.67 eV", "formation_energy_in_r2scan_ev": 9.66, "bonds_of_the_added_Ag": "O at 2.02, O at 2.03, O at 2.04, O at 2.05 Å", "other_minima": [{"uncorrected_energy_over_this_in_hse06_ev": 0.74, "unpaired_electrons": 2, "carriers": "some trapped elsewhere in the film"}], "unpaired_electrons_tried_in_either_method": [0, 2], "starts": {"HSE06": 2, "r²SCAN": 26}, "largest_force_ev_per_angstrom": 0.017, "relaxed_positions_of_atoms_that_moved_over_0.15_angstrom": {"La10": [10.51, 7.96, 5.54], "La12": [3.71, 0.26, 1.04], "La13": [8.65, 6.77, 11.85], "La14": [6.23, 7.79, 5.59], "La17": [10.92, 1.96, 8.23], "La21": [5.53, 0.84, 4.31], "La24": [6.84, 5.28, 8.68], "La29": [11.15, 4.44, 4.72], "La30": [8.05, 10.17, 3.59], "La33": [2.09, 3.63, 1.8], "La35": [10.57, 5.42, 8.43], "La39": [-0.17, 10.91, 6.63], "La40": [4.66, 4.42, 4.76], "O42": [6.63, 15.41, 3.65], "O44": [6.08, 2.92, 9.72], "O48": [10.3, 10.8, 5.01], "O49": [8.26, 8.85, 5.68], "O50": [3.43, -0.19, 5.11], "O56": [0.81, 8.96, 5.37], "O57": [8.42, 9.35, 1.39], "O58": [9.34, 3.15, 4.02], "O59": [8.83, 4.7, 7.2], "O62": [0.36, 0.2, 9.02], "O64": [12.49, 0.12, 5.41], "O65": [0.49, 1.78, 3.13], "O69": [11.7, 3.7, 6.91], "O70": [11.58, 3.6, 9.82], "O71": [9.96, 6.31, 3.88], "O72": [10.33, 7.78, 7.97], "O73": [12.19, 3.15, 0.46], "O74": [6.29, 6.04, 4.0], "O77": [3.34, 1.77, 3.01], "O79": [2.41, 11.06, 1.81], "O80": [3.28, 3.12, 6.07], "O82": [12.14, 6.29, 5.85], "O89": [9.57, 5.4, 0.97], "O90": [2.95, 8.38, 2.83], "O93": [6.34, 11.05, 4.98], "O94": [5.94, 4.22, 6.85], "O95": [6.49, 7.52, 7.95], "O96": [8.86, 5.41, 10.06], "O97": [11.93, 8.77, 2.33], "O101": [0.44, 10.45, 11.25], "Ag105": [1.94, 0.88, 4.2]}}, {"charge": "−1", "unpaired_electrons": 1, "carriers": "on or beside the defect", "lowest_of_the_charges_tried_at_fermi_levels": "above 1.67 eV and below 1.91 eV", "formation_energy_in_r2scan_ev": 10.77, "correction_included_in_hse06_ev": 0.14, "bonds_of_the_added_Ag": "O at 2.21, O at 2.21, O at 2.22, O at 2.23 Å", "atoms_with_most_spin": [{"atom": "Ag105", "spin": 0.42}, {"atom": "O65", "spin": 0.16, "from_the_added_atom_angstrom": 2.2, "bonds": "Ag at 2.21, La at 2.37, La at 2.63, La at 2.70, La at 2.96 Å"}, {"atom": "O77", "spin": 0.16, "from_the_added_atom_angstrom": 2.2, "bonds": "Ag at 2.23, La at 2.43, La at 2.44, La at 2.79 Å"}, {"atom": "O64", "spin": 0.12, "from_the_added_atom_angstrom": 2.2, "bonds": "Ag at 2.22, La at 2.33, La at 2.48, La at 2.53 Å"}], "unpaired_electrons_tried_in_either_method": [1], "starts": {"HSE06": 1, "r²SCAN": 15}, "largest_force_ev_per_angstrom": 0.039, "relaxed_positions_of_atoms_that_moved_over_0.15_angstrom": {"La10": [10.46, 7.83, 5.47], "La13": [8.63, 6.76, 11.85], "La14": [6.2, 7.72, 5.6], "La17": [10.95, 1.88, 8.18], "La21": [5.5, 0.81, 4.31], "La24": [6.85, 5.25, 8.67], "La35": [10.57, 5.4, 8.36], "La38": [5.04, 8.27, 9.9], "La39": [-0.26, 10.74, 6.61], "La40": [4.63, 4.36, 4.71], "O44": [6.07, 2.89, 9.69], "O48": [10.13, 10.74, 5.02], "O49": [8.24, 8.67, 5.63], "O57": [8.41, 9.34, 1.38], "O59": [8.79, 4.76, 7.17], "O64": [12.32, 0.0, 5.5], "O69": [11.67, 3.62, 6.86], "O70": [11.57, 3.57, 9.74], "O71": [9.95, 6.21, 3.8], "O72": [10.32, 7.78, 7.96], "O74": [6.26, 5.99, 3.99], "O77": [3.36, 1.89, 2.89], "O78": [2.71, 8.0, 10.36], "O79": [2.45, 11.05, 1.87], "O80": [3.24, 3.08, 6.04], "O82": [12.07, 6.19, 5.85], "O89": [9.56, 5.39, 0.93], "O94": [5.89, 4.23, 6.83], "O95": [6.48, 7.49, 7.97], "O96": [8.89, 5.36, 10.06], "O97": [11.87, 8.76, 2.37], "O99": [4.61, 8.65, 0.35], "O101": [0.71, 9.99, 11.31], "O102": [10.97, 7.47, 11.91], "Ag105": [1.9, 0.94, 4.29]}}, {"charge": "−2", "unpaired_electrons": 0, "carriers": "on or beside the defect", "lowest_of_the_charges_tried_at_fermi_levels": "above 1.91 eV", "formation_energy_in_r2scan_ev": 12.16, "correction_included_in_hse06_ev": 0.39, "bonds_of_the_added_Ag": "O at 2.43, O at 2.46, O at 2.53 Å", "unpaired_electrons_tried_in_either_method": [0, 2], "starts": {"HSE06": 2, "r²SCAN": 15}, "largest_force_ev_per_angstrom": 0.035, "relaxed_positions_of_atoms_that_moved_over_0.15_angstrom": {"La15": [4.52, 2.46, 7.85], "La17": [10.99, 1.83, 8.11], "La24": [6.82, 5.25, 8.66], "La26": [12.79, 10.62, 3.63], "La27": [10.04, 3.2, 11.52], "La29": [11.2, 4.3, 4.56], "La32": [12.02, 1.09, 1.36], "La35": [10.55, 5.41, 8.29], "La38": [5.04, 8.27, 9.93], "O44": [6.06, 2.92, 9.66], "O48": [10.18, 10.39, 4.98], "O49": [8.19, 8.54, 5.65], "O57": [8.42, 9.33, 1.37], "O58": [9.23, 3.19, 4.01], "O59": [8.74, 4.87, 7.11], "O64": [12.09, -0.02, 5.62], "O65": [0.01, 1.99, 3.11], "O69": [11.64, 3.6, 6.79], "O70": [11.57, 3.58, 9.65], "O72": [10.34, 7.82, 7.96], "O77": [3.48, 2.14, 2.71], "O78": [2.71, 7.99, 10.37], "O79": [2.46, 11.06, 1.92], "O80": [3.17, 2.99, 5.98], "O82": [12.03, 6.18, 5.86], "O86": [1.84, 6.18, 12.52], "O90": [2.97, 8.36, 2.79], "O94": [5.82, 4.26, 6.79], "O95": [6.45, 7.49, 8.0], "O96": [8.89, 5.37, 10.02], "O97": [11.98, 8.82, 2.29], "O99": [4.63, 8.67, 0.34], "O100": [10.04, 9.62, 10.38], "O101": [0.73, 9.98, 11.31], "O102": [10.96, 7.51, 11.9], "O104": [9.32, 1.36, 6.45]}}]}